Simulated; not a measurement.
{"material": "monolayer HfS₂ on PdTe₂", "family": "contacts to monolayer semiconductors", "design": {"channel": "HfS2", "contact": "PdTe2", "face": null}, "system": "monolayer HfS₂ on PdTe₂", "channel": "HfS₂", "contact": "PdTe₂", "contact_structure": "1T", "contact_face": "(0001)", "method": "One unstrained sheet on a slab of the contact, relaxed in r²SCAN+rVV10 by our DFT code, with 0.1 eV of Gaussian smearing, from a structure that the learned potential PET-MAD had chosen and relaxed. The free sheet's HSE06 band edges, with spin–orbit shifts from r²SCAN in VASP, are placed by the electrostatic potential at the sheet's innermost atoms. The values are the cells' weighted mean.", "check_against_measurements": {"summary": "Against published spectra of 18 monolayers on clean conductors (such as those of Bruix et al.), hole barriers were 0.20 eV off (root mean square, and 0.64 at worst), and the change from one channel to another 0.13 eV off, while three monolayer transistors' electron barriers (Xing et al. and Liu et al.) were 0.16 to 0.63 eV under the calculated ones. The change from one contact to another is much less sure: in those spectra it was 0.23 eV off, no better than predicting no change (0.20), and in devices, mostly of thicker flakes that were calculated as one sheet, it was 0.34 eV off against 0.42, a gain that rests on one laboratory's series, with only 5 of 14 large calculated changes measured at half their size or more. One more measured contact gave no result, as its relaxation didn't settle. A later comparison, with one spectrum each of MoSSe, WSSe, PtTe₂, phosphorene, arsenene and PbI₂ (such as that of Sakano et al.), was worse: their hole barriers were 0.38 eV off (0.73 for phosphorene), and a change of channel 0.41 eV, against 0.73 for predicting none. Beyond those, only the dichalcogenides of Mo and W, PtSe₂, InSe and GaSe were compared. The other properties, the metallic compounds and most of the other contacts weren't.", "properties": {"electron barrier": {"bar": "missed, with an error of 0.23 eV in a change of contact in spectra, against 0.20 for predicting no change, though it met the bar in devices and, over all the spectra, for a change of channel", "least_change_taken_as_resolved": "0.45 eV"}, "hole barrier": {"bar": "missed, with an error of 0.23 eV in a change of contact in spectra, against 0.20 for predicting no change, though it met the bar in devices and, over all the spectra, for a change of channel", "least_change_taken_as_resolved": "0.45 eV"}}, "failed": {"a barrier's change between two contacts, against spectra": "an error in a change of 0.23 eV, against a bar of 0.40 and 0.20 for predicting no change, though it beat that against devices"}}, "limits": "This is an ideal, clean and static contact to an undoped sheet, unlike a metal that is evaporated straight onto one. The free sheet's edges are moved rigidly, which leaves out the contact's screening of the gap and the mixing of their states. Barriers read from transistors can be far lower. Only pure Fe, Co and Ni have spin, and no charge density wave is looked for, though a contact's free top layer can relax into one. The sheet can shift one thin slab's work function by up to about 0.3 eV.", "definitions": "The electron barrier is the sheet's conduction edge less the Fermi level, and the hole barrier the Fermi level less its valence edge. The spacing is between the two facing planes of atoms. The work of separation parts the two without letting either relax.", "free_sheet": {"structure": "1T", "lattice_A": [3.633, 3.633], "ionisation_energy_eV": 6.946, "electron_affinity_eV": 4.893}, "values": {"electron_barrier_eV": 0.289, "hole_barrier_eV": 1.764, "work_function_of_slab_underside_eV": 4.788, "vacuum_level_change_on_adding_sheet_eV": 0.38, "rigid_work_of_separation_J_per_m2": 0.258, "spacing_between_outer_planes_A": 3.38}, "cells": [{"contact_thickness": "2 layers", "contact_strains": [0.0172, 0.0172], "area_A2": 102.89, "weight": 0.218, "values": {"electron_barrier_eV": 0.295, "hole_barrier_eV": 1.758, "work_function_of_slab_underside_eV": 4.789, "vacuum_level_change_on_adding_sheet_eV": 0.383, "rigid_work_of_separation_J_per_m2": 0.258, "spacing_between_outer_planes_A": 3.365}, "largest_force_eV_per_A": 0.019, "structure_from_learned_potential": {"cell_A": [[10.9, 0.0, 0.0], [-5.45, 9.439, 0.0], [0.0, 0.0, 28.058]], "symbols": ["Hf", "S", "S", "Hf", "S", "S", "Hf", "S", "S", "Hf", "S", "S", "Hf", "S", "S", "Hf", "S", "S", "Hf", "S", "S", "Hf", "S", "S", "Hf", "S", "S", "Te", "Te", "Te", "Te", "Te", "Te", "Te", "Pd", "Pd", "Pd", "Pd", "Pd", "Pd", "Pd", "Te", "Te", "Te", "Te", "Te", "Te", "Te", "Te", "Te", "Te", "Te", "Te", "Te", "Te", "Pd", "Pd", "Pd", "Pd", "Pd", "Pd", "Pd", "Te", "Te", "Te", "Te", "Te", "Te", "Te"], "positions_A": [[6.452, 5.111, 19.642], [6.457, 7.219, 21.058], [8.259, 6.157, 18.196], [4.64, 8.266, 19.626], [4.64, 10.375, 21.028], [6.469, 9.297, 18.177], [2.82, 11.405, 19.586], [2.831, 13.491, 21.038], [4.638, 12.455, 18.14], [10.088, 5.109, 19.604], [10.106, 7.21, 21.033], [11.901, 6.159, 18.142], [8.279, 8.26, 19.63], [8.277, 10.373, 21.03], [10.082, 9.3, 18.149], [6.459, 11.408, 19.589], [6.457, 13.502, 21.025], [8.273, 12.465, 18.137], [13.717, 5.118, 19.6], [13.71, 7.217, 21.03], [15.549, 6.175, 18.192], [11.907, 8.262, 19.582], [11.905, 10.359, 21.013], [13.737, 9.309, 18.146], [10.089, 11.408, 19.587], [10.073, 13.497, 21.036], [11.897, 12.473, 18.159], [-0.024, 0.01, 14.854], [3.912, 1.348, 14.856], [0.797, 4.056, 14.876], [-2.31, 6.772, 14.842], [7.801, 2.687, 14.85], [4.683, 5.37, 14.843], [1.561, 8.103, 14.845], [1.563, 1.805, 13.549], [5.464, 3.142, 13.517], [2.342, 5.845, 13.532], [-0.767, 8.553, 13.507], [-1.542, 4.502, 13.544], [6.232, 7.197, 13.54], [8.566, 0.453, 13.506], [-0.767, 2.26, 12.228], [3.121, 3.595, 12.229], [0.012, 6.298, 12.218], [-3.115, 9.0, 12.223], [7.022, 4.954, 12.225], [3.902, 7.642, 12.213], [6.238, 0.906, 12.184], [0.0, 0.0, 9.649], [3.893, 1.348, 9.649], [0.779, 4.045, 9.649], [-2.336, 6.742, 9.649], [7.786, 2.697, 9.649], [4.671, 5.394, 9.649], [1.557, 8.091, 9.649], [1.557, 1.798, 8.337], [5.45, 3.146, 8.337], [2.336, 5.843, 8.337], [-0.778, 8.54, 8.337], [-1.557, 4.495, 8.337], [6.228, 7.192, 8.337], [8.564, 0.45, 8.337], [-0.779, 2.248, 7.0], [3.114, 3.596, 7.0], [0.0, 6.293, 7.0], [-3.114, 8.99, 7.0], [7.007, 4.944, 7.0], [3.893, 7.641, 7.0], [6.228, 0.899, 7.0]]}, "structure_after_dft": {"cell_A": [[10.9, 0.0, 0.0], [-5.45, 9.439, 0.0], [0.0, 0.0, 28.058]], "symbols": ["Hf", "S", "S", "Hf", "S", "S", "Hf", "S", "S", "Hf", "S", "S", "Hf", "S", "S", "Hf", "S", "S", "Hf", "S", "S", "Hf", "S", "S", "Hf", "S", "S", "Te", "Te", "Te", "Te", "Te", "Te", "Te", "Pd", "Pd", "Pd", "Pd", "Pd", "Pd", "Pd", "Te", "Te", "Te", "Te", "Te", "Te", "Te", "Te", "Te", "Te", "Te", "Te", "Te", "Te", "Pd", "Pd", "Pd", "Pd", "Pd", "Pd", "Pd", "Te", "Te", "Te", "Te", "Te", "Te", "Te"], "positions_A": [[6.455, 5.115, 19.636], [6.458, 7.22, 21.061], [8.263, 6.159, 18.189], [4.642, 8.268, 19.621], [4.642, 10.374, 21.035], [6.469, 9.303, 18.173], [2.824, 11.409, 19.59], [2.831, 13.494, 21.044], [4.641, 12.459, 18.142], [10.092, 5.113, 19.602], [10.106, 7.211, 21.038], [11.905, 6.158, 18.143], [8.279, 8.262, 19.625], [8.278, 10.371, 21.036], [10.083, 9.302, 18.151], [6.46, 11.411, 19.59], [6.459, 13.504, 21.034], [8.273, 12.465, 18.14], [13.721, 5.118, 19.598], [13.714, 7.217, 21.035], [15.549, 6.175, 18.184], [11.909, 8.263, 19.584], [11.907, 10.358, 21.02], [13.738, 9.313, 18.148], [10.09, 11.409, 19.59], [10.077, 13.498, 21.043], [11.899, 12.474, 18.16], [-0.025, 0.004, 14.792], [3.9, 1.347, 14.799], [0.785, 4.051, 14.814], [-2.322, 6.764, 14.781], [7.795, 2.689, 14.793], [4.677, 5.374, 14.786], [1.555, 8.1, 14.796], [1.556, 1.801, 13.477], [5.456, 3.139, 13.456], [2.337, 5.843, 13.47], [-0.772, 8.548, 13.449], [-1.55, 4.498, 13.471], [6.228, 7.194, 13.467], [8.56, 0.451, 13.447], [-0.776, 2.252, 12.163], [3.114, 3.593, 12.168], [0.007, 6.295, 12.159], [-3.115, 8.996, 12.162], [7.013, 4.944, 12.162], [3.892, 7.64, 12.155], [6.231, 0.9, 12.134], [0.0, 0.0, 9.711], [3.893, 1.348, 9.711], [0.779, 4.045, 9.711], [-2.336, 6.742, 9.711], [7.786, 2.697, 9.711], [4.671, 5.394, 9.711], [1.557, 8.091, 9.711], [1.557, 1.798, 8.402], [5.45, 3.146, 8.402], [2.336, 5.843, 8.402], [-0.778, 8.54, 8.402], [-1.557, 4.495, 8.402], [6.228, 7.192, 8.402], [8.564, 0.45, 8.402], [-0.779, 2.248, 7.065], [3.114, 3.596, 7.065], [0.0, 6.293, 7.065], [-3.114, 8.99, 7.065], [7.007, 4.944, 7.065], [3.893, 7.641, 7.065], [6.228, 0.899, 7.065]]}}, {"contact_thickness": "2 layers", "contact_strains": [-0.0048, -0.0048], "area_A2": 182.91, "weight": 0.782, "values": {"electron_barrier_eV": 0.288, "hole_barrier_eV": 1.765, "work_function_of_slab_underside_eV": 4.788, "vacuum_level_change_on_adding_sheet_eV": 0.379, "rigid_work_of_separation_J_per_m2": 0.258, "spacing_between_outer_planes_A": 3.384}, "largest_force_eV_per_A": 0.005, "structure_from_learned_potential": {"cell_A": [[14.533, 0.0, 0.0], [-7.266, 12.586, 0.0], [0.0, 0.0, 28.418]], "symbols": ["Hf", "S", "S", "Hf", "S", "S", "Hf", "S", "S", "Hf", "S", "S", "Hf", "S", "S", "Hf", "S", "S", "Hf", "S", "S", "Hf", "S", "S", "Hf", "S", "S", "Hf", "S", "S", "Hf", "S", "S", "Hf", "S", "S", "Hf", "S", "S", "Hf", "S", "S", "Hf", "S", "S", "Hf", "S", "S", "Te", "Te", "Te", "Te", "Te", "Te", "Te", "Te", "Te", "Te", "Te", "Te", "Te", "Pd", "Pd", "Pd", "Pd", "Pd", "Pd", "Pd", "Pd", "Pd", "Pd", "Pd", "Pd", "Pd", "Te", "Te", "Te", "Te", "Te", "Te", "Te", "Te", "Te", "Te", "Te", "Te", "Te", "Te", "Te", "Te", "Te", "Te", "Te", "Te", "Te", "Te", "Te", "Te", "Te", "Te", "Pd", "Pd", "Pd", "Pd", "Pd", "Pd", "Pd", "Pd", "Pd", "Pd", "Pd", "Pd", "Pd", "Te", "Te", "Te", "Te", "Te", "Te", "Te", "Te", "Te", "Te", "Te", "Te", "Te"], "positions_A": [[1.106, 11.759, 19.898], [1.088, 13.846, 21.348], [2.934, 12.832, 18.493], [-0.712, 14.903, 19.907], [-0.704, 16.999, 21.339], [1.124, 15.955, 18.481], [-2.521, 18.043, 19.913], [-2.52, 20.146, 21.336], [-0.707, 19.092, 18.454], [-4.336, 21.193, 19.91], [-4.362, 23.289, 21.345], [-2.532, 22.262, 18.47], [4.733, 11.759, 19.95], [4.719, 13.845, 21.403], [6.546, 12.826, 18.538], [2.919, 14.911, 19.962], [2.907, 17.016, 21.379], [4.76, 15.955, 18.556], [1.11, 18.054, 19.912], [1.107, 20.153, 21.334], [2.954, 19.086, 18.485], [-0.712, 21.193, 19.9], [-0.717, 23.273, 21.362], [1.104, 22.253, 18.469], [8.367, 11.746, 19.95], [8.387, 13.832, 21.404], [10.163, 12.804, 18.495], [6.556, 14.9, 20.012], [6.565, 17.014, 21.418], [8.362, 15.936, 18.557], [4.749, 18.052, 19.978], [4.746, 20.175, 21.359], [6.576, 19.07, 18.52], [2.927, 21.191, 19.907], [2.938, 23.282, 21.344], [4.749, 22.232, 18.452], [12.005, 11.748, 19.898], [12.026, 13.834, 21.349], [13.82, 12.808, 18.446], [10.19, 14.89, 19.964], [10.219, 16.998, 21.38], [11.988, 15.934, 18.48], [8.386, 18.044, 19.978], [8.385, 20.169, 21.36], [10.182, 19.076, 18.488], [6.567, 21.193, 19.913], [6.56, 23.298, 21.328], [8.382, 22.24, 18.453], [0.03, -0.002, 15.132], [3.937, 0.995, 15.154], [1.123, 3.898, 15.129], [-1.704, 6.784, 15.147], [-4.473, 9.688, 15.15], [7.838, 1.934, 15.157], [5.04, 4.867, 15.137], [2.238, 7.754, 15.148], [-0.56, 10.652, 15.174], [11.735, 2.892, 15.131], [8.928, 5.806, 15.137], [6.165, 8.707, 15.137], [3.374, 11.592, 15.154], [1.693, 1.628, 13.768], [5.604, 2.595, 13.77], [2.8, 5.502, 13.756], [-0.006, 8.397, 13.785], [-2.787, 11.306, 13.787], [9.501, 3.546, 13.762], [6.712, 6.46, 13.74], [3.922, 9.353, 13.761], [1.127, 12.257, 13.792], [-1.124, 4.524, 13.766], [-3.922, 7.427, 13.762], [7.837, 10.328, 13.755], [12.31, 0.636, 13.768], [-0.552, 2.264, 12.414], [3.369, 3.241, 12.408], [0.552, 6.143, 12.414], [-2.24, 9.049, 12.425], [-5.017, 11.955, 12.415], [7.277, 4.199, 12.396], [4.476, 7.105, 12.388], [1.676, 10.001, 12.426], [6.163, 0.329, 12.432], [11.174, 5.169, 12.406], [8.386, 8.076, 12.388], [5.597, 10.969, 12.402], [10.069, 1.281, 12.421], [0.0, 0.0, 9.749], [3.913, 0.968, 9.749], [1.118, 3.873, 9.749], [-1.677, 6.777, 9.749], [-4.472, 9.682, 9.749], [7.825, 1.936, 9.749], [5.031, 4.841, 9.749], [2.236, 7.745, 9.749], [-0.559, 10.65, 9.749], [11.738, 2.904, 9.749], [8.943, 5.809, 9.749], [6.149, 8.713, 9.749], [3.354, 11.618, 9.749], [1.677, 1.614, 8.39], [5.59, 2.582, 8.39], [2.795, 5.486, 8.39], [0.0, 8.391, 8.39], [-2.795, 11.295, 8.39], [9.502, 3.55, 8.39], [6.708, 6.454, 8.39], [3.913, 9.359, 8.39], [1.118, 12.263, 8.39], [-1.118, 4.518, 8.39], [-3.913, 7.422, 8.39], [7.825, 10.327, 8.39], [12.297, 0.645, 8.39], [-0.559, 2.259, 7.0], [3.354, 3.227, 7.0], [0.559, 6.132, 7.0], [-2.236, 9.036, 7.0], [-5.031, 11.94, 7.0], [7.266, 4.195, 7.0], [4.472, 7.1, 7.0], [1.677, 10.004, 7.0], [6.149, 0.323, 7.0], [11.179, 5.163, 7.0], [8.384, 8.068, 7.0], [5.59, 10.972, 7.0], [10.061, 1.291, 7.0]]}, "structure_after_dft": {"cell_A": [[14.533, 0.0, 0.0], [-7.266, 12.586, 0.0], [0.0, 0.0, 28.418]], "symbols": ["Hf", "S", "S", "Hf", "S", "S", "Hf", "S", "S", "Hf", "S", "S", "Hf", "S", "S", "Hf", "S", "S", "Hf", "S", "S", "Hf", "S", "S", "Hf", "S", "S", "Hf", "S", "S", "Hf", "S", "S", "Hf", "S", "S", "Hf", "S", "S", "Hf", "S", "S", "Hf", "S", "S", "Hf", "S", "S", "Te", "Te", "Te", "Te", "Te", "Te", "Te", "Te", "Te", "Te", "Te", "Te", "Te", "Pd", "Pd", "Pd", "Pd", "Pd", "Pd", "Pd", "Pd", "Pd", "Pd", "Pd", "Pd", "Pd", "Te", "Te", "Te", "Te", "Te", "Te", "Te", "Te", "Te", "Te", "Te", "Te", "Te", "Te", "Te", "Te", "Te", "Te", "Te", "Te", "Te", "Te", "Te", "Te", "Te", "Te", "Pd", "Pd", "Pd", "Pd", "Pd", "Pd", "Pd", "Pd", "Pd", "Pd", "Pd", "Pd", "Pd", "Te", "Te", "Te", "Te", "Te", "Te", "Te", "Te", "Te", "Te", "Te", "Te", "Te"], "positions_A": [[1.107, 11.758, 19.867], [1.089, 13.845, 21.323], [2.936, 12.829, 18.462], [-0.709, 14.9, 19.87], [-0.703, 16.998, 21.305], [1.13, 15.949, 18.445], [-2.521, 18.044, 19.874], [-2.519, 20.144, 21.302], [-0.706, 19.092, 18.418], [-4.338, 21.195, 19.873], [-4.361, 23.285, 21.32], [-2.534, 22.265, 18.436], [4.736, 11.758, 19.918], [4.717, 13.841, 21.383], [6.548, 12.831, 18.509], [2.923, 14.908, 19.93], [2.906, 17.017, 21.35], [4.765, 15.953, 18.524], [1.111, 18.052, 19.873], [1.106, 20.151, 21.301], [2.957, 19.09, 18.451], [-0.709, 21.194, 19.861], [-0.717, 23.269, 21.334], [1.106, 22.262, 18.437], [8.371, 11.75, 19.92], [8.391, 13.831, 21.384], [10.168, 12.807, 18.464], [6.558, 14.901, 19.99], [6.564, 17.017, 21.397], [8.359, 15.935, 18.525], [4.748, 18.053, 19.943], [4.745, 20.174, 21.334], [6.574, 19.073, 18.485], [2.929, 21.194, 19.872], [2.939, 23.281, 21.321], [4.751, 22.238, 18.423], [12.009, 11.75, 19.869], [12.029, 13.835, 21.324], [13.822, 12.804, 18.416], [10.193, 14.894, 19.932], [10.222, 16.999, 21.352], [11.989, 15.93, 18.446], [8.383, 18.045, 19.945], [8.386, 20.168, 21.334], [10.177, 19.075, 18.453], [6.566, 21.195, 19.882], [6.561, 23.297, 21.306], [8.377, 22.241, 18.423], [0.021, -0.008, 15.06], [3.928, 0.991, 15.081], [1.12, 3.893, 15.057], [-1.707, 6.779, 15.073], [-4.479, 9.681, 15.081], [7.83, 1.935, 15.084], [5.038, 4.864, 15.071], [2.236, 7.751, 15.077], [-0.563, 10.65, 15.099], [11.73, 2.89, 15.057], [8.923, 5.804, 15.068], [6.159, 8.703, 15.07], [3.369, 11.592, 15.079], [1.687, 1.622, 13.69], [5.598, 2.592, 13.694], [2.798, 5.498, 13.681], [-0.008, 8.394, 13.706], [-2.793, 11.301, 13.71], [9.496, 3.546, 13.685], [6.707, 6.457, 13.668], [3.918, 9.351, 13.685], [1.121, 12.256, 13.712], [-1.126, 4.521, 13.688], [-3.926, 7.424, 13.686], [7.831, 10.322, 13.68], [12.303, 0.633, 13.689], [-0.556, 2.258, 12.347], [3.364, 3.236, 12.342], [0.553, 6.139, 12.348], [-2.243, 9.043, 12.358], [-5.023, 11.945, 12.349], [7.269, 4.197, 12.33], [4.473, 7.101, 12.323], [1.674, 9.999, 12.358], [6.156, 0.324, 12.364], [11.169, 5.166, 12.34], [8.382, 8.07, 12.323], [5.593, 10.962, 12.336], [10.061, 1.28, 12.353], [0.0, 0.0, 9.852], [3.913, 0.968, 9.852], [1.118, 3.873, 9.852], [-1.677, 6.777, 9.852], [-4.472, 9.682, 9.852], [7.825, 1.936, 9.852], [5.031, 4.841, 9.852], [2.236, 7.745, 9.852], [-0.559, 10.65, 9.852], [11.738, 2.904, 9.852], [8.943, 5.809, 9.852], [6.149, 8.713, 9.852], [3.354, 11.618, 9.852], [1.677, 1.614, 8.504], [5.59, 2.582, 8.504], [2.795, 5.486, 8.504], [0.0, 8.391, 8.504], [-2.795, 11.295, 8.504], [9.502, 3.55, 8.504], [6.708, 6.454, 8.504], [3.913, 9.359, 8.504], [1.118, 12.263, 8.504], [-1.118, 4.518, 8.504], [-3.913, 7.422, 8.504], [7.825, 10.327, 8.504], [12.297, 0.645, 8.504], [-0.559, 2.259, 7.116], [3.354, 3.227, 7.116], [0.559, 6.132, 7.116], [-2.236, 9.036, 7.116], [-5.031, 11.94, 7.116], [7.266, 4.195, 7.116], [4.472, 7.1, 7.116], [1.677, 10.004, 7.116], [6.149, 0.323, 7.116], [11.179, 5.163, 7.116], [8.384, 8.068, 7.116], [5.59, 10.972, 7.116], [10.061, 1.291, 7.116]]}}], "run_times": ["starting structure from the learned potential PET-MAD, 2 runs (69 to 126 atoms): 23 to 33 s each on 16 vCPUs (AMD EPYC).", "r²SCAN+rVV10 relaxation in our DFT code (69 atoms): 289 s on 16 vCPUs (AMD EPYC).", "r²SCAN+rVV10 single point in our DFT code, 2 runs (69 to 126 atoms): 274 to 379 s each on 60 vCPUs (Intel Xeon).", "r²SCAN+rVV10 single points on the whole and its two parts in our DFT code (69 atoms): 152 s on 16 vCPUs (AMD EPYC).", "r²SCAN+rVV10 relaxation in our DFT code (126 atoms): 701 s on 60 vCPUs (AMD EPYC).", "r²SCAN+rVV10 single points on the whole and its two parts in our DFT code (126 atoms): 518 s on 60 vCPUs (Intel Xeon)."]}